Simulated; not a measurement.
{"formula": "CeSnCl6", "space_group": "P-31c", "property": "electric field gradients and quadrupole couplings", "method": {"name": "r²SCAN+rVV10", "program": "dft", "known_error": "In our tests on 74 crystals, 83 quadrupole couplings of various elements lay typically 10% from the measured ones, and within 25% four times in five, though small ones can be far off."}, "notes": ["The gradients are for atoms at rest. Vzz is the tensor's principal value of largest size. A coupling is the size of eQVzz/h, for the isotope's tabulated quadrupole moment Q (Stone, IAEA, INDC(NDS)-0833, 2021).", "Spin–orbit coupling is left out, which can move the gradients at and beside Ce and Sn. In our tests it moved some heavy elements' by next to nothing, and Bi's in Bi₂Se₃ by over half."], "caution": "The crystal's structure or ground state is in some doubt; see the notes after the results.", "values": {"sites": {"Ce": {"Vzz_1e21_V_per_m2": null}, "Sn": {"Vzz_1e21_V_per_m2": -0.34, "asymmetry": 0.0}, "Cl": {"Vzz_1e21_V_per_m2": 8.32, "asymmetry": 0.35, "Vzz_axis": "at 35° to its shortest bond (to Ce)", "isotope": "35Cl", "quadrupole_coupling_size_MHz": 16.4, "highest_NQR_line_MHz": 8.38}}}, "structure": {"cell": {"a": 6.558, "c": 12.457}, "sites": [["Ce", "2c", "1/3", "2/3", 0.25], ["Sn", "2b", 0, 0, 0], ["Cl", "12i", -0.0026, 0.3445, 0.1276]], "relaxed_in": "r²SCAN+rVV10", "starting_structure": "a calculated one, made by putting other elements into a structure from the Materials Project or the Crystallography Open Database and relaxing it with the learned potential PET-OMat"}, "ground_state": {"method": "r²SCAN+rVV10", "program": "dft", "energy_above_hull_meV_per_atom": 115, "magnetic_order": "none"}, "notes_on_the_results": {"notes": ["In 10²¹ V/m², Vzz comes out as −0.41 (asymmetry 0.00) at Ce. That isn't given as a value, since the f shell may be partly filled, and this calculation can't be relied on for which of its orbitals are filled.", "By Löwdin's projections, Cl's p orbital along the axis of Vzz holds 1.67 electrons, and the two across it 1.85 each on average. These counts move charge from anions to cations, so they compare only between sites with like neighbours, and to about 0.03 electron. In our tests an imbalance of under 0.2 electron followed the gradient poorly.", "The remaining notes are on the crystal's structure and ground state.", "In r²SCAN+rVV10, a gap as narrow as this crystal's is often half the real one, or less."]}, "run_times": {"this_property": ["r²SCAN+rVV10 single point with electric field gradients (16 atoms, 108 k-points): 76 s on 4 vCPUs (Intel Xeon).", "r²SCAN+rVV10 single point (16 atoms, 108 k-points): 79 s on 4 vCPUs (Intel Xeon).", "Together these used 10 vCPU-minutes."]}}